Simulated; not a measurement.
{"formula": "BiIn2Te4", "space_group": "P4/nnc", "property": "band gap under pressure", "method": {"name": "r²SCAN+rVV10, from cells of slightly less and more volume with the shape and atoms relaxed, at 0 K", "program": "dft", "known_error": "In our tests of r²SCAN on nine mostly stiff crystals without moments, the gap's dE/d ln V was on average 1.0 eV from the measured one and its dE/dP 7 meV per GPa, though a soft crystal's error per GPa can be many times that."}, "notes": ["The slopes leave out spin–orbit coupling, which can change them.", "The remaining notes are on the crystal's structure and ground state.", "Without spin–orbit coupling, the gap in r²SCAN+rVV10 of a compound of Pb, Bi or Po can be far wider than the real one, as it is in PbTe and Bi₂Te₃.", "With spin–orbit coupling a gap in r²SCAN+rVV10 is usually too narrow, so it needn't be nearer the real one than the gap without."], "caution": "The crystal's structure or ground state is in some doubt; see the notes after the results.", "values": {"gap_slope_with_pressure_meV_per_GPa": -90.1, "gap_slope_with_log_volume_eV": 1.7, "least_direct_gap_slope_with_log_volume_eV": 1.68, "hydrostatic_bulk_modulus_GPa": 18.8}, "structure": {"origin_choice": 2, "cell": {"a": 8.384, "c": 14.371}, "sites": [["Bi", "4e", 0.25, 0.25, 0.1386], ["In", "4c", 0.25, 0.75, 0.75], ["In", "4d", 0.25, 0.75, 0], ["Te", "16k", 0.0588, 0.5751, 0.1258]], "relaxed_in": "r²SCAN+rVV10", "starting_structure": "a guess, made by putting other elements into another crystal's structure, and relaxing or resizing it with learned potentials"}, "ground_state": {"method": "r²SCAN+rVV10", "program": "dft", "energy_above_hull_meV_per_atom": 0, "band_gap_eV": 1.21, "band_gap_with_spin_orbit_eV": 0.99, "magnetic_order": "none"}, "notes_on_the_results": {"notes": ["With 2% less and more volume (steps of 0.02 in ln V), and the shape and atoms relaxed, the pressure changes by +0.39 and −0.36 GPa, which is a bulk modulus of 18.8 GPa. Each 1% of volume changes a by 0.40% and c by 0.20%.", "The r²SCAN+rVV10 gap changes by −37 meV when squeezed and by +31 meV when stretched, so dE/d ln V is 1.70 eV and dE/dP is −90.1 meV per GPa.", "The least direct gap changes by −36 meV when squeezed and by +31 meV when stretched, so its dE/d ln V is 1.68 eV and its dE/dP is −89.0 meV per GPa.", "The remaining notes are on the crystal's structure and ground state.", "The ground state's band edges weren't searched for again with spin–orbit coupling, so its gap with that may be too wide."]}, "run_times": {"this_property": ["r²SCAN+rVV10 relaxation in a fixed cell, 5 runs (28 atoms, 75 k-points): from 31 s (1 step) to 56 s (4 steps) on 16 vCPUs (AMD EPYC), summing to 3.6 min.", "r²SCAN+rVV10 single point with band energies, 3 runs (28 atoms, bands at 21 k-points): from 22 s (18 k-points) to 24 s (8 k-points) on 16 vCPUs (AMD EPYC), summing to 68 s.", "Together these used 76 vCPU-minutes."]}}